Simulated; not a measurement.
{"formula": "Ni2PdGe2", "space_group": "Pm", "property": "relaxed structure and formation energy", "method": {"name": "r²SCAN", "program": "dft", "known_error": "On alloys and other crystals with few anions or none in our tests, it missed measured formation enthalpies by 0.05 eV per atom and volumes by 1.5% on average. Its competing phases and elements may have used any of our builds. Put on one zero, their energies agreed within 0.13 meV per atom in nine of ten, but about one magnetic run in fifty ended in another state."}, "notes": ["A learned potential took the relaxation's first steps, and DFT finished it. No distortion of lower symmetry was looked for, except any that an order of spins or orbitals brings, so the crystal may be unstable against one.", "The hull is built from a list of measured and predicted phases of these elements, in the same method. Most of those were relaxed by a learned potential and then loosely by DFT, which in a few left the potential's cell as it was.", "In our tests the cohesive energies of 22 transition metals missed by 0.4 eV per atom on average, and a compound carries its elements' errors in proportion.", "The states at the Fermi level are averaged over about 0.1 eV.", "A label such as Ni1 counts that element's sites, in the structure's order.", "Our list of phases has no other structure of this formula, so none was compared."], "values": {"formation_energy_eV_per_atom": -0.276, "energy_above_hull_meV_per_atom": 92, "cohesive_energy_eV_per_atom": 4.51, "band_gap_eV": 0.0, "states_at_fermi_level_per_eV_per_atom": 0.43, "unenhanced_sommerfeld_coefficient_mJ_per_K2_per_mol_of_atoms": 1.0, "density_g_per_cm3": 9.16, "volume_Å3_per_atom": 13.38, "magnetic_order": "none", "dimensions_of_bonding": 3, "is_polar": true, "nearest_neighbours_Å": {"Ni–Ge": 2.35, "Pd–Ge": 2.44}, "neighbours": {"Ni1": "6 Ge (5 at 2.42 to 2.45 and 1 at 3.14 Å), 4 Pd (1 at 2.65, 2 at 2.69 and 1 at 2.72 Å) and 1 Ni at 3.04 Å", "Ni2": "5 Ge (4 at 2.36 to 2.45 and 1 at 3.02 Å), 4 Ni (2 at 2.59 and 2 at 2.80 Å) and 3 Pd at 2.81 Å", "Ni3": "6 Ge (2 at 2.41, 3 at 2.44 and 1 at 2.54 Å), 4 Ni (2 at 2.59, 1 at 2.70 and 1 at 2.75 Å) and 1 Pd at 2.82 Å", "Ni4": "5 Ge (1 at 2.35, 2 at 2.43 and 2 at 2.50 Å), 4 Ni (1 at 2.70, 1 at 2.75 and 2 at 2.80 Å) and 3 Pd (1 at 2.78 and 2 at 3.01 Å)", "Pd1": "5 Ge (1 at 2.44, 2 at 2.58 and 2 at 2.68 Å), 5 Ni at 2.65 to 3.01 Å and 2 Pd at 2.89 Å", "Pd2": "5 Ge at 2.48 to 2.71 Å, 6 Ni at 2.69 to 2.82 Å and 2 Pd at 2.89 Å", "Ge1": "6 Ni at 2.39 to 2.50 Å and 1 Pd at 2.44 Å", "Ge2": "7 Ni (5 at 2.41 to 2.45 and 2 at 3.02 to 3.14 Å), 2 Pd at 2.48 Å and 1 Ge at 3.04 Å", "Ge3": "5 Ni (2 at 2.36, 2 at 2.45 and 1 at 2.54 Å) and 4 Pd (1 at 2.64, 2 at 2.68 and 1 at 2.71 Å)", "Ge4": "4 Ni (1 at 2.35, 2 at 2.43 and 1 at 2.44 Å) and 3 Pd (2 at 2.58 and 1 at 2.62 Å)"}, "shortest_distances_of_other_pairs_Å": {"Ge–Ge": 2.89}, "lowest_mixture_of_other_formulas": [{"formula": "NiPdGe", "space_group": "P4/nmm", "share_of_atoms": 0.6, "formation_energy_eV_per_atom": -0.437, "structure_is_from": "the Materials Project"}, {"formula": "NiGe", "space_group": "Pnma", "share_of_atoms": 0.4, "formation_energy_eV_per_atom": -0.263, "structure_is_from": "the Materials Project"}], "energy_above_that_mixture_meV_per_atom": 92}, "structure": {"cell": {"a": 5.294, "b": 3.671, "c": 6.914, "beta": 95.2}, "sites": [["Ni", "1a", 0, 0, 0], ["Ni", "1a", 0.3352, 0, 0.6652], ["Ni", "1b", 0.0442, 0.5, 0.5023], ["Ni", "1b", 0.5279, 0.5, 0.4096], ["Pd", "1a", 0.5006, 0, 0.0631], ["Pd", "1b", 0.7134, 0.5, 0.799], ["Ge", "1a", 0.2182, 0, 0.3229], ["Ge", "1a", 0.7673, 0, 0.5658], ["Ge", "1b", 0.226, 0.5, 0.8557], ["Ge", "1b", 0.8246, 0.5, 0.1764]], "relaxed_in": "r²SCAN", "before_relaxation": {"source": "a calculated one from the Alexandria database", "space_group": "Pm", "cell": {"a": 5.393, "b": 3.73, "c": 6.897, "beta": 95.1}, "sites": [["Ni", "1a", 0, 0, 0], ["Ni", "1a", 0.3327, 0, 0.6756], ["Ni", "1b", 0.0423, 0.5, 0.512], ["Ni", "1b", 0.522, 0.5, 0.4153], ["Pd", "1a", 0.5015, 0, 0.0753], ["Pd", "1b", 0.7088, 0.5, 0.8061], ["Ge", "1a", 0.2122, 0, 0.331], ["Ge", "1a", 0.7632, 0, 0.5719], ["Ge", "1b", 0.2289, 0.5, 0.8674], ["Ge", "1b", 0.823, 0.5, 0.1828]]}}, "notes_on_the_results": {"notes": ["The formation energy is relative to ferromagnetic fcc Ni, fcc Pd (ferromagnetic in r²SCAN, unlike the real metal; the moments lower that metal by about 10 meV per Pd atom) and diamond Ge.", "No lower state came from starting with parallel or opposed spins."]}, "run_times": {"relaxation_and_ground_state": ["The learned potential PET-OMat, first guess at the structure, which DFT may not use (10 atoms): 13 s on 4 vCPUs (AMD EPYC).", "r²SCAN single point, 2 runs (10 atoms): 20 s (240 k-points, light settings) and 26 s (72 k-points, spin-polarised) on 4 vCPUs (Intel Xeon).", "r²SCAN single point, 11 runs (10 atoms): from 8 s to 29 s (both of those: 240 k-points, spin-polarised, light settings) on 16 vCPUs, summing to 2.2 min.", "r²SCAN relaxation, 2 runs (10 atoms): 14 s (280 k-points, 6 steps) and 23 s (660 k-points, 4 steps) on 16 vCPUs (AMD EPYC).", "r²SCAN single point with band energies (10 atoms, 336 k-points, bands at 452 k-points): 44 s on 16 vCPUs (Intel Xeon).", "Together these used 62 vCPU-minutes."]}}